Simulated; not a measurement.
{"formula": "SrBi2Ta2O9", "space_group": "Cmc2_1", "property": "a dopant's or impurity's charge states, levels and formation energy", "of": {"defect": "C on Sr's site"}, "series": ["Guests on Sr's site in SrBi2Ta2O9 (Cmc2_1)", "C on Sr's site in different crystals"], "results": {"r²SCAN": {"method": {"name": "r²SCAN supercell at one k-point, searched from several starting structures in PBEsol, corrected for its size, and set against HSE06's band edges, with the energies of the states that are stable or nearly so from a larger supercell of 252 atoms", "program": "VASP 6.6.1 for the supercells and the alignment of the band edges, and our DFT code for the host's permittivities, gap in HSE06 and competing phases, with our own scripts for the search, the relaxations and the size correction", "known_error": "As it's run here, against 16 measured levels of s and p elements on a site (12 in Si or Ge), this method was 0.09 eV off on average, or 7% of the gap (34% at worst), where guessing mid-gap is 31% off. That passed our mark. It gave no value for 2 more. The tests of the method as it's run here weren't blind: the calculation, and our rules for which values count, were refined after results on those cases had been seen, though nothing was fitted to them. Formation energies were checked only for 8 interstitial 3d metals in Si, and were 0.43 eV (16%) from measured ones on average, and mostly too low.", "formation_energies": "They are VASP's, all lowered by 0.21 eV, which is our DFT code's difference from it on single points at a charge of +2, each with its own elements. That is because VASP's PAW files here are lighter. At a charge of 0 the shifted energy still lies about 0.16 eV below our DFT code's."}, "values": {"host_band_gap_in_HSE06_eV": 3.77, "stable_charges": [2, 0], "further_charges_may_be_stable": true, "transition_levels": [{"charges": "+2/0", "above_valence_band_eV": 3.27, "below_conduction_band_eV": 0.5}], "formation_energy_with_fermi_level_at_valence_band_top_eV": {"+2": -2.11, "0": 4.43}, "formation_energy_with_fermi_level_in_mid_gap_eV": 1.66, "growth_for_these_energies": {"favours_the_defect": "most", "chemical_potentials_from_elements_at_0_K_eV": {"C": -0.5, "Sr": -5.01}, "in_equilibrium_with": ["elemental Bi", "solid BiTaO₄ from the Materials Project", "solid SrCO₃ from the Materials Project", "solid SrTa₂O₆ from the Materials Project"]}}, "bader_charges": {"method": "Bader's partition of r²SCAN's density in our DFT code, on VASP's structures and spins, in units of e. They are usually much smaller than formal charges.", "by_the_cell's_charge": {"+2": {"guest": 2.27, "atom_that_it_replaces": 1.63, "nearest_neighbours": [{"element": "O", "count": 3, "mean_charge": -1.28, "in_the_perfect_crystal": -1.37}]}, "0": {"guest": 1.25, "atom_that_it_replaces": 1.63, "nearest_neighbours": [{"element": "O", "count": 1, "mean_charge": -1.36, "in_the_perfect_crystal": -1.39}]}}}, "second_code": {"method": "Our DFT code repeated the stable states in r²SCAN as single points on VASP's structures and spins, with its own PAW files and its own energies of the elements. It then searched each for a lower electronic state, with the spin free and the atoms held. The structures, the band edges, any change in a larger supercell and any hydrogen-like estimate are taken from the first calculation, so those aren't checked.", "levels_above_valence_band": {"(+2/0)": {"VASP_eV": 3.27, "dft_eV": 3.35, "difference_as_percent_of_the_gap": 2.1}}, "formation_energy_from_the_elements_in_mid_gap": {"VASP_eV": 6.39, "dft_eV": 6.17, "difference_as_percent": -3.4}, "search_by_charge": {"+2": "It found no state more than 0.05 eV lower.", "0": "It found no state more than 0.05 eV lower."}}}, "HSE06": {"method": {"name": "HSE06 supercell at one k-point, with the atoms relaxed from where r²SCAN left them after a search in PBEsol, and corrected for its size, with r²SCAN's changes of energy in a larger supercell of 252 atoms", "program": "Our DFT code, after the semilocal runs in VASP 6.6.1, with our own scripts for the search, the relaxations and the size correction", "known_error": "As it's run here, against 18 measured levels of s and p elements on a site (13 in Si or Ge), this method was 0.08 eV off on average, or 9% of the gap (36% at worst), and mostly too high, where guessing mid-gap is 32% off. That passed our mark. The tests of the method as it's run here weren't blind: the calculation, and our rules for which values count, were refined after results on those cases had been seen, though nothing was fitted to them."}, "values": {"host_band_gap_eV": 3.76, "stable_charges": [2, 0], "further_charges_may_be_stable": true, "transition_levels": [{"charges": "+2/0", "above_valence_band_eV": 3.48, "below_conduction_band_eV": 0.27}]}}, "DD-RSH-CAM": {"method": {"name": "DD-RSH-CAM supercell at one k-point, with the atoms relaxed from where r²SCAN left them after a search in PBEsol, and corrected for its size, with r²SCAN's changes of energy in a larger supercell of 252 atoms", "program": "Our DFT code, after the semilocal runs in VASP 6.6.1, with our own scripts for the search, the relaxations and the size correction", "known_error": "As it's run here, against 16 measured levels of s and p elements on a site (13 in Si or Ge), this method was 0.10 eV off on average, or 10% of the gap (42% at worst), and mostly too high, where guessing mid-gap is 31% off. That passed our mark. It gave no value for 2 more. The tests of the method as it's run here weren't blind: the calculation, and our rules for which values count, were refined after results on those cases had been seen, though nothing was fitted to them."}, "values": {"host_band_gap_eV": 4.43, "stable_charges": [2, 0], "further_charges_may_be_stable": true, "transition_levels": [{"charges": "+2/0", "above_valence_band_eV": 3.99, "below_conduction_band_eV": 0.44}]}}}, "agreement": "The functionals r²SCAN, HSE06 and DD-RSH-CAM agree that this defect can turn positive (a donor level), and that it is stable at a charge of +2 and 0. A level counts here however deep it is, and needn't dope the crystal. Further charges may be stable in each. The one level that can be compared is (+2/0): r²SCAN, HSE06 and DD-RSH-CAM put it 87%, 93% and 90% of the way up their gaps, and differ by 6% of the gap. These results aren't independent: the hybrids start from r²SCAN's structures and spins, or from each other's, and try no other charge, and r²SCAN takes HSE06's band edges.", "formation_energy_from_the_elements_in_mid_gap": {"about": "The guest comes from its element at 0 K, and any atom that it replaces returns to its own, so no compound limits their chemical potentials. The Fermi level is in the middle of HSE06's gap, and each method has its own lowest charge there. The elements have r²SCAN's structures and magnetic orders in each method, but for weak moments and moves worth under 0.05 eV, and any change that r²SCAN found in a larger supercell is added in each. Unless it's noted otherwise, the r²SCAN and rev-vdW-DF2 values are VASP's, shifted by our DFT code's difference from it on single points in r²SCAN. The HSE06 value comes from the same code and supercells as its levels, with no dispersion forces. The rev-vdW-DF2 value comes from single points in VASP on r²SCAN's structures and spins, at each charge within 0.5 eV of the lowest in r²SCAN. HSE06's and rev-vdW-DF2's formation energies haven't been checked against measurements. The shift of VASP's values is 0.21 eV downwards.", "r²SCAN": {"program": "VASP, shifted towards our DFT code", "charge": 2, "energy_eV": 6.17}, "HSE06": {"program": "our DFT code", "charge": 2, "energy_eV": 5.64, "by_charge_with_fermi_level_at_valence_band_top_eV": {"+2": 1.89, "0": 8.85}}, "rev-vdW-DF2": {"program": "VASP, shifted towards our DFT code", "charge": 2, "energy_eV": 6.07}, "agreement": {"on_the_sign": "they agree", "spread_eV": 0.53, "spread_as_percent_of_the_mean_size": 9}}, "explaining_quantities": {"about": "These are for the first supercell, and the charges that came out stable, except those whose energy is only an estimate. Each functional relaxes from the last one's structure, and stops once it's predicted to gain under 8 meV more (16 in r²SCAN, after its first step), so distances may be a few hundredths of an Å off its own minimum, or still the last one's. One k-point can split bonds that should be equal, by as much as 6% for a soft centre in a narrow gap, and so a splitting of that size doesn't show a real distortion. A guest's move off its site may be false too. Orbitals are Kohn–Sham ones at the supercell's one k-point, which misses the band edges, and count from that functional's own valence-band top with no correction for the cell's charge, so they aren't transition levels. The nearest atoms needn't all be bonded.", "host_band_edges_on_r²SCAN's_structure_with_the_mean_potentials_aligned": {"r²SCAN": {"valence_band_top_eV": 0.0, "conduction_band_bottom_eV": 2.92}, "HSE06": {"valence_band_top_eV": -0.57, "conduction_band_bottom_eV": 3.2}}, "host_static_permittivity_in_r²SCAN_principal_values": [65.8, 75.7, 85.4], "r²SCAN": {"moments_and_shares": "within VASP's atomic spheres", "nearest_atoms_of_the_replaced_atom_Å": {"O": [2.52, 2.58, 2.58, 2.61, 2.61, 2.7, 2.78, 2.78, 2.88, 3.0, 3.0, 3.03]}, "by_charge": {"+2": {"nearest_atoms_Å": {"O": [1.28, 1.3, 1.32, 2.99, 3.07, 3.1, 3.1, 3.16], "Sr": [2.73], "Ta": [2.76, 2.77, 3.49]}, "guest_off_its_site_Å": 1.64, "largest_move_of_a_host_atom_Å": 0.7, "the_cell's_moment_μB": 0, "highest_filled_orbital": {"eV": -0.01, "percent_on_the_guest": 0}, "lowest_empty_orbital": {"eV": 3.33, "percent_on_the_guest": 0}}, "0": {"nearest_atoms_Å": {"O": [1.19, 2.59, 2.64, 2.77, 2.79, 2.93, 2.98, 3.07, 3.07, 3.13, 3.15], "Ta": [3.13]}, "guest_off_its_site_Å": 0.67, "largest_move_of_a_host_atom_Å": 0.69, "the_cell's_moment_μB": 0, "highest_filled_orbital": {"eV": -0.01, "percent_on_the_guest": 0}, "lowest_empty_orbital": {"eV": 3.24, "percent_on_the_guest": 23}}}}, "HSE06": {"moments_and_shares": "Hirshfeld's and Voronoi's, in our DFT code", "nearest_atoms_of_the_replaced_atom_Å": {"O": [2.52, 2.58, 2.58, 2.59, 2.6, 2.69, 2.78, 2.78, 2.88, 2.96, 2.96, 3.04]}, "by_charge": {"+2": {"nearest_atoms_Å": {"O": [1.26, 1.27, 1.31, 2.97, 3.05, 3.08, 3.08, 3.14], "Sr": [2.72], "Ta": [2.73, 2.74, 3.49]}, "guest_off_its_site_Å": 1.65, "largest_move_of_a_host_atom_Å": 0.72, "the_cell's_moment_μB": 0, "highest_filled_orbital": {"eV": -0.01, "percent_on_the_guest": 0}, "lowest_empty_orbital": {"eV": 4.25, "percent_on_the_guest": 0}}, "0": {"nearest_atoms_Å": {"O": [1.15, 2.61, 2.68, 2.75, 2.78, 2.89, 2.95, 3.05, 3.08, 3.11, 3.14], "Ta": [3.14]}, "guest_off_its_site_Å": 0.65, "largest_move_of_a_host_atom_Å": 0.73, "the_cell's_moment_μB": 0, "highest_filled_orbital": {"eV": -0.02, "percent_on_the_guest": 0}, "lowest_empty_orbital": {"eV": 4.16, "percent_on_the_guest": 0}}}}, "DD-RSH-CAM": {"moments_and_shares": "Hirshfeld's and Voronoi's, in our DFT code", "nearest_atoms_of_the_replaced_atom_Å": {"O": [2.53, 2.58, 2.58, 2.59, 2.59, 2.7, 2.78, 2.78, 2.88, 2.91, 2.91, 3.03]}, "by_charge": {"+2": {"nearest_atoms_Å": {"O": [1.25, 1.25, 1.29, 2.95, 3.04, 3.05, 3.06, 3.13], "Sr": [2.7], "Ta": [2.72, 2.72, 3.47]}, "guest_off_its_site_Å": 1.68, "largest_move_of_a_host_atom_Å": 0.73, "the_cell's_moment_μB": 0, "highest_filled_orbital": {"eV": -0.03, "percent_on_the_guest": 0}, "lowest_empty_orbital": {"eV": 4.93, "percent_on_the_guest": 0}}, "0": {"nearest_atoms_Å": {"O": [1.14, 2.58, 2.69, 2.71, 2.74, 2.83, 2.94, 3.08, 3.13, 3.14], "Ta": [3.09, 3.19]}, "guest_off_its_site_Å": 0.71, "largest_move_of_a_host_atom_Å": 0.69, "the_cell's_moment_μB": 0, "highest_filled_orbital": {"eV": -0.03, "percent_on_the_guest": 0}, "lowest_empty_orbital": {"eV": 4.88, "percent_on_the_guest": 0}}}}}, "structure": {"host": {"relaxed_in": "r²SCAN", "relaxed_by": "our DFT code", "cell": {"a": 25.143, "b": 5.553, "c": 5.558}, "sites": [["Sr", "4a", 0, 0.2478, 0], ["Bi", "8b", 0.1999, 0.2819, 0.0875], ["Ta", "8b", 0.0833, 0.2521, 0.4973], ["O", "4a", 0, 0.2068, 0.4833], ["O", "8b", 0.0675, 0.4914, 0.7453], ["O", "8b", 0.0836, 0.0127, 0.2263], ["O", "8b", 0.1567, 0.317, 0.4776], ["O", "8b", 0.2503, 0.0204, 0.2961]], "starting_structure": "a measured one from the Crystallography Open Database"}, "defect_in_r²SCAN": {"supercell_vectors_Å": [[0.0, 0.0, -11.117], [0.0, 11.105, -5.558], [12.571, -2.776, 0.0]], "the_16_nearest_atoms_from_the_guest_by_charge_Å": {"+2": [["O", -0.57, -0.84, -0.79], ["O", -0.54, 0.69, 0.95], ["O", 1.32, -0.02, 0.02], ["Sr", -0.64, -1.85, 1.91], ["Ta", 1.7, -1.81, -1.21], ["Ta", 1.69, 1.24, 1.81], ["O", 1.32, 2.64, 0.47], ["O", 1.11, -2.85, 0.31], ["O", -3.08, -0.23, 0.27], ["O", 1.55, -0.46, -2.64], ["O", 1.35, -0.37, 2.84], ["Ta", -2.89, -1.64, -1.04], ["Ta", -2.89, 1.13, 1.69], ["O", -2.47, 2.57, 0.41], ["O", 1.11, 2.43, -2.43], ["O", -2.27, -2.94, 0.29]], "0": [["O", -0.12, -1.18, -0.09], ["O", 2.19, -0.67, 1.21], ["O", -0.08, 0.4, 2.61], ["O", 2.14, -0.81, -1.57], ["O", -2.4, -0.68, 1.23], ["O", -2.34, -0.8, -1.56], ["O", -0.09, 0.4, -2.96], ["O", 1.67, 2.18, 1.36], ["O", 1.66, 2.08, -1.52], ["O", -1.82, 2.16, 1.34], ["Ta", 2.3, -2.12, -0.09], ["O", -1.81, 2.08, -1.52], ["Ta", -2.47, -2.12, -0.08], ["Ta", 1.99, 0.69, 2.65], ["Sr", -0.08, -2.1, 2.78], ["Ta", -2.17, 0.69, 2.65]]}}}, "notes": {"on all the methods": ["Charges from +2 to 0 were calculated, in a supercell of 112 atoms whose images lie 11.1 Å apart. There, at one mean-value k-point, away from Γ, VASP relaxed 53 defect structures with PBEsol, and then, with r²SCAN, the best at each charge that the defect held. A relaxation stops, often at its first step in the second functional, once it is predicted to gain under 4 meV more in the first or 8 meV in the second (16 after its first step), and that gain is counted. One that runs out of steps may have up to 50 meV left. The size correction (after Kumagai and Oba) uses a static permittivity of 66 to 85 by axis. Of the structures in PBEsol, 24 began from random distortions, at charges of +2 and 0. Where PBEsol left other forms near the best there, the lowest few were relaxed in r²SCAN too. Last, five in PBEsol began from the best structure of a nearby charge. That stage, with its finds carried to nearby charges, lowered the first supercell's own state by 0.18 eV at +2.", "No run was made at a negative charge, since the search stops where PBEsol shows no level of the defect's own for more electrons, so such a state isn't ruled out.", "Only the nearest neighbours are listed, so longer bonds may be left out.", "Every value leaves out spin–orbit coupling, which in r²SCAN narrows the host's gap by 0.02 eV (1%).", "The host was relaxed with its symmetry kept. On a coarser k-mesh that both codes took, VASP's gap with the supercell's PAW files differs from our DFT code's in HSE06 by −0.061 eV (−1.6%), and in DD-RSH-CAM by −0.062 eV (−1.4%). The conduction-band bottom is set by our DFT code's gap, so depths below it from VASP's cells would change by as much against VASP's own.", "DD-RSH-CAM's share of exact exchange comes from the electronic permittivity in r²SCAN, and wasn't made self-consistent. Fitted to the screening in the random-phase approximation on r²SCAN's bands, its inverse range is 1.40 Å⁻¹.", "The search can still miss a lower structure. In 91 settled defects of a random sample, twelve further random starting structures at each charge that they held lowered the least energy at some Fermi level by over 0.1 eV in 11, in r²SCAN's first supercell. The median of those falls was 0.4 eV (17% of the gap), and the largest 1.9 eV. Counting unstable charges too, 27 of 424 states fell by over 0.1 eV. This record's values include no such further random structures.", "At a charge of +2, the stage with random starts replaced the search's earlier state, for a gain of under 0.5 eV. That earlier state didn't go on to any larger supercell or hybrid, where it could be the lower. ", "To scale any error here, 0.1 eV is 2.7% of this crystal's gap in HSE06. The tests and other runs of ours that the methods' notes cite mostly used earlier builds of the programs."], "on r²SCAN": ["Aligned by the mean electrostatic potential, HSE06's valence-band top lies 0.57 eV below r²SCAN's, and its conduction-band bottom 0.28 eV above r²SCAN's, whose gap is 2.92 eV with the supercell's settings. Unless it is said below, a deep level stays put while those edges move, so its depth changes by that edge's shift.", "With r²SCAN, VASP also relaxed the states that are stable or nearly so in a larger supercell, of 252 atoms whose images lie 15.1 Å apart, and corrected them likewise. That changed their energies by −0.02 eV at +2, −0.02 eV at +1 and −0.04 eV at 0. The results include those changes, while the structures are the first cell's. Any other charge takes the change of the nearest one that was repeated. Counting from the valence-band top, the first cell alone gave (+2/0) at 3.28 eV.", "The level (+2/0) takes more than one electron at once (negative U), and there the charge +1 lies 0.50 eV higher by a hydrogen-like estimate.", "At a charge of +2, it has 4 O at 1.28 to 3.10 Å, where Sr had 12 O at 2.53 to 3.03 Å (of which 8 O are now 2.99 to 4.31 Å away), and lies 1.6 Å off the site. At a charge of 0, it has 7 O at 1.19 to 2.98 Å, where Sr had 12 O at 2.53 to 3.03 Å (of which 5 O are now 3.07 to 3.77 Å away), and lies 0.7 Å off the site.", "O₂ is taken as no richer than at 1000 K and 1 bar, and all else is at 0 K. With the Fermi level less than 1.05 eV above the valence-band top its energy is below zero, so it would form until it had pushed the Fermi level back.", "In such a compound of Bi and Ta, HSE06's gap may be too wide as well as too narrow, and the levels' depths err with it. The edges' error also passes into the formation energies of charged states, and of those with a shallow or localised carrier.", "The chemical potentials rest on energies at 0 K in r²SCAN, by our DFT code, of the elements, the host and any competing phases, each relaxed within its symmetry and searched for lower magnetic states in small cells. Those phases were picked from lists of known and predicted crystals by earlier calculations and learned potentials' estimates, so one may have been missed. Unmeasured cells that seem to be only the host with a little of the guest weren't counted."], "on HSE06": ["Our DFT code then relaxed the perfect cell and three of the defect's structures in HSE06, on the same lattice. The perfect cell's atoms moved by up to 0.07 Å, which gained 0.29 eV, and the defect's structures were given the same moves beforehand. The valence-band top and the gap of 3.76 eV are HSE06's by our DFT code for the crystal's own cell, whose atoms were relaxed likewise, but on a k-mesh and with its symmetry kept. That narrowed the gap by 0.01 eV.", "At each structure's end our DFT code searched for a lower electronic state, with the net spin free. The atoms were held in that search, so it can miss a state that is lower only once they have moved. For the states that count it found none more than 0.03 eV lower.", "With r²SCAN, VASP also relaxed the states that are stable or nearly so in a larger supercell, of 252 atoms whose images lie 15.1 Å apart, and corrected them likewise. That changed their energies by −0.02 eV at +2, −0.02 eV at +1 and −0.04 eV at 0. HSE06 wasn't run in that cell, and its energies at those charges are given the same changes. Any other charge takes the change of the nearest one that was repeated.", "As the Fermi level rises through the gap, the defect's charge goes from +2 to 0. (+2/0) lies 3.48 eV above the valence-band top and 0.27 eV below the conduction-band bottom. It takes more than one electron at once (negative U), and there the charge +1 lies 0.27 eV higher by a hydrogen-like estimate. No negative state was found to be stable in the gap.", "Counting from the valence-band top, the study from r²SCAN's energies, in HSE06's gap of 3.77 eV on r²SCAN's structure, has (+2/0) at 3.27 eV.", "At a charge of +2, it has 4 O at 1.26 to 3.08 Å, where Sr had 12 O at 2.52 to 3.03 Å (of which 8 O are now 2.97 to 4.32 Å away), and lies 1.7 Å off the site, and 2 O atoms have moved 0.7 Å towards the defect's site. At a charge of 0, it has 7 O at 1.15 to 2.95 Å, where Sr had 12 O at 2.52 to 3.03 Å (of which 5 O are now 3.05 to 3.76 Å away), and lies 0.7 Å off the site, and one O atom has moved 0.7 Å towards the defect's site.", "The defect's own relaxation in HSE06 gained 0.10 eV at +2, 0.05 eV at +1 and 0.09 eV at 0.", "In such a compound of Bi and Ta, HSE06's gap may be too wide as well as too narrow, and the levels' depths err with it."], "on DD-RSH-CAM": ["Our DFT code then relaxed the perfect cell and three of the defect's structures in DD-RSH-CAM, on the same lattice. The perfect cell's atoms moved by up to 0.13 Å, which gained 1.07 eV, and the defect's structures were given the same moves beforehand. The valence-band top and the gap of 4.43 eV are DD-RSH-CAM's by our DFT code for the crystal's own cell, whose atoms were relaxed likewise, but on a k-mesh and with its symmetry kept. That narrowed the gap by 0.03 eV. DD-RSH-CAM's share of exact exchange falls from 100% at short range to 19% at long range, which is the inverse of the crystal's electronic permittivity, and is half way between at 0.3 Å. Where a band edge is made of d levels whose shell isn't full, DD-RSH-CAM's gap can be far too wide: by 1 to 3 eV in the monoxides from MnO to NiO (Liu et al., 2020, J. Phys.: Condens. Matter 32, 015502). In our tests it is 0.7 eV too wide in TiO₂, whose shell is empty, and in LiCoO₂, whose cobalt has no moment, it is 6.5 eV where HSE06 gives 4.2.", "At each structure's end our DFT code searched for a lower electronic state, with the net spin free. The atoms were held in that search, so it can miss a state that is lower only once they have moved. For the states that count it found none more than 0.03 eV lower.", "With r²SCAN, VASP also relaxed the states that are stable or nearly so in a larger supercell, of 252 atoms whose images lie 15.1 Å apart, and corrected them likewise. That changed their energies by −0.02 eV at +2, −0.02 eV at +1 and −0.04 eV at 0. DD-RSH-CAM wasn't run in that cell, and its energies at those charges are given the same changes. Any other charge takes the change of the nearest one that was repeated.", "As the Fermi level rises through the gap, the defect's charge goes from +2 to 0. (+2/0) lies 3.99 eV above the valence-band top and 0.44 eV below the conduction-band bottom. It takes more than one electron at once (negative U), and there the charge +1 lies 0.44 eV higher by a hydrogen-like estimate. No negative state was found to be stable in the gap.", "Counting from the valence-band top, the study from r²SCAN's energies, in HSE06's gap of 3.8 eV, has (+2/0) at 3.27 eV. That puts (+2/0) 0.50 eV below HSE06's conduction-band bottom.", "At a charge of +2, it has 4 O at 1.25 to 3.06 Å, where Sr had 12 O at 2.53 to 3.03 Å (of which 8 O are now 2.95 to 4.33 Å away), and lies 1.7 Å off the site, and 2 O atoms have moved 0.7 Å towards the defect's site. At a charge of 0, it has 7 O at 1.14 to 2.94 Å, where Sr had 12 O at 2.53 to 3.03 Å (of which 5 O are now 3.08 to 3.80 Å away), and lies 0.7 Å off the site.", "The defect's own relaxation in DD-RSH-CAM gained 0.25 eV at +2, 0.12 eV at +1 and 0.19 eV at 0."]}, "run_times": ["HSE06 single point, with a search for lower states, in our DFT code (112 atoms): 1,258 s on 8 vCPUs (AMD EPYC).", "HSE06 relaxation, with a search for lower states, in our DFT code, 4 runs (112 atoms): 1,532 to 7,929 s each on 8 vCPUs (AMD EPYC, Intel Xeon).", "HSE06 band edges of the host in our DFT code (28 atoms): 61 s on 16 vCPUs (AMD EPYC).", "HSE06 relaxation of the host's own cell in our DFT code (28 atoms): 318 s on 8 vCPUs (AMD EPYC).", "HSE06 band edges of the host in our DFT code (28 atoms): 111 s on 8 vCPUs (AMD EPYC).", "DD-RSH-CAM single point, with a search for lower states, in our DFT code (112 atoms): 2,037 s on 8 vCPUs (AMD EPYC).", "DD-RSH-CAM relaxation, with a search for lower states, in our DFT code, 4 runs (112 atoms): 2,692 to 14,917 s each on 8 vCPUs (AMD EPYC, Intel Xeon).", "DD-RSH-CAM band edges of the host in our DFT code (28 atoms): 129 s on 16 vCPUs (AMD EPYC).", "DD-RSH-CAM relaxation of the host's own cell in our DFT code (28 atoms): 524 s on 8 vCPUs (AMD EPYC).", "DD-RSH-CAM band edges of the host in our DFT code (28 atoms): 783 s on 8 vCPUs (Intel Xeon).", "HSE06 single point of a reference in our DFT code, 2 runs (1 to 4 atoms): 17 to 24 s each on 8 vCPUs (AMD EPYC).", "r²SCAN single point, with a search for lower states, in our DFT code, 3 runs (112 atoms): 218 to 310 s each on 8 vCPUs (AMD EPYC, Intel Xeon).", "r²SCAN single point of a reference in our DFT code, 2 runs (1 to 4 atoms): 3 to 4 s each on 8 vCPUs (AMD EPYC)."]}